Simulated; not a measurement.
{"material": "Re(0001) on VN(001) (rock salt structure)", "family": "metal films on conducting carbides and nitrides", "design": {"metal": "Re(0001)", "substrate": "VN(001)"}, "interface": "Re(0001) on VN(001) (rock salt structure)", "metal_structure": "hcp", "model": "A clean film on a clean face, at 0 K. It is strained to a common cell with at least six of its atoms to a layer, and never to a smaller one or a multiple of that, even where the two lattices match, so it usually meets the face at many different sites. The work of adhesion is the work to part them, or twice the metal's surface energy if that is less. The contact angle follows from it by the Young–Dupré equation.", "method": "r²SCAN+rVV10 with PAW at 450 eV, in the DFT code. The learned potential PET-MAD searched for the face's reconstruction and the film's placing, and DFT relaxed the lowest that it found, with the ceramic's lower half held and the film's outer layers rigid. There is no dipole correction. Each material's crystal and surface energy, and an insulator's band edges, were calculated once beforehand, and aren't among this design's timed runs.", "check_against_measurements": {"summary": "The work of adhesion was compared with published wetting, mostly read at second hand (Samsonov 1980, Xiao 1996, Nicholas 1998, Frage 2002, and others). Nearly all is of liquid drops, whose works were divided by 0.78, the median ratio of the liquids' measured tensions to the calculated surface energies. Only six pairs on these crystals were scored, too few for a verdict. Changes between Ag, Cu, Co and Ni on TiN were 0.89 J/m² off, against 1.68 for predicting none. The one change of substrate was 2.7 J/m² off, against a single doubtful angle for Co on ZrN, so the least change is supported only for a change of metal. On TiN and TiC, Ag, Cu, Co and Sn came out 0.5 to 1.2 J/m² too high. Pairs that reacted in the laboratory or were disputed were left out, though some are allowed here, such as Co on TiC. The angle was not scored, and the height is unchecked. Those six are all on the rock salt structure. Two that were found later, Cu on Mo₂C and Ag on Ti₂SnC, were missed by 0.1 and 0.2 J/m². The second was calculated to wet fully, so its value is just twice silver's surface energy. The other structures are unchecked, as are films of Sb, Bi and compounds.", "properties": {"work of adhesion": {"bar": "missed, with an error in a change of 1.30 J/m² where at most 0.45 was allowed, on 4 independent changes where 8 were needed", "least_change_taken_as_resolved": "1.5 J/m²"}}}, "work_of_adhesion_J_per_m2": 2.75, "work_to_part_J_per_m2": 2.75, "work_to_part_before_sides_relax_J_per_m2": 4.21, "work_to_part_by_PET_MAD_J_per_m2": 2.2, "given_back_as_sides_relax_J_per_m2": {"film": 0.5, "ceramic": 0.96}, "contact_angle_degrees": 98, "metal_surface_energy_J_per_m2": 3.21, "ceramic_surface_energy_mean_of_both_faces_J_per_m2": 1.33, "first_layer_above_highest_ceramic_atom_angstrom": 2.03, "first_layer_to_nearest_ceramic_atom": {"Re–V": {"least_angstrom": 2.5, "mean_angstrom": 2.68, "film_atoms": 14, "film_atoms_near_the_least": 14, "near_means_within_angstrom": 0.35}, "Re–N": {"least_angstrom": 2.04, "mean_angstrom": 2.56, "film_atoms": 14, "film_atoms_near_the_least": 6, "near_means_within_angstrom": 0.35}}, "in_the_top_angstrom_of_a_cell_of_the_bare_face": "1 N and 1 V", "area_angstrom2": 92.1, "film_principal_strains": [0.0514, -0.0461], "angle_as_laid_between_film_shortest_in_plane_bond_and_face_shortest_repeat_degrees": 13.0, "k_mesh": [3, 3, 1], "structure_relaxed_by_PET_MAD": {"cell_angstrom": [[2.894, 8.682, 0.0], [-8.682, 5.788, 0.0], [0.0, 0.0, 26.333]], "elements": ["V", "V", "V", "V", "V", "V", "V", "V", "V", "V", "V", "N", "N", "N", "N", "N", "N", "N", "N", "N", "N", "N", "V", "V", "V", "V", "V", "V", "V", "V", "V", "V", "V", "N", "N", "N", "N", "N", "N", "N", "N", "N", "N", "N", "V", "V", "V", "V", "V", "V", "V", "V", "V", "V", "V", "N", "N", "N", "N", "N", "N", "N", "N", "N", "N", "N", "V", "V", "V", "V", "V", "V", "V", "V", "V", "V", "V", "N", "N", "N", "N", "N", "N", "N", "N", "N", "N", "N", "Re", "Re", "Re", "Re", "Re", "Re", "Re", "Re", "Re", "Re", "Re", "Re", "Re", "Re", "Re", "Re", "Re", "Re", "Re", "Re", "Re", "Re", "Re", "Re", "Re", "Re", "Re", "Re", "Re", "Re", "Re", "Re", "Re", "Re", "Re", "Re", "Re", "Re", "Re", "Re", "Re", "Re", "Re", "Re", "Re", "Re", "Re", "Re", "Re", "Re", "Re", "Re", "Re", "Re", "Re", "Re"], "positions_angstrom": [[-4.327, 7.233, 5.735], [-4.327, 10.127, 5.735], [-4.327, 13.021, 5.735], [-1.433, 4.339, 5.735], [-1.433, 7.233, 5.735], [-1.433, 10.127, 5.735], [-4.327, 4.339, 5.735], [-7.221, 7.233, 5.735], [-7.221, 10.127, 5.735], [1.461, 7.233, 5.735], [-1.433, 1.445, 5.735], [-5.777, 8.681, 5.5], [-5.777, 11.575, 5.5], [-8.671, 5.787, 5.5], [-2.883, 5.787, 5.5], [-2.883, 8.681, 5.5], [-2.883, 11.575, 5.5], [-5.777, 5.787, 5.5], [0.011, 2.893, 5.5], [0.011, 5.787, 5.5], [0.011, 8.681, 5.5], [-2.883, 2.893, 5.5], [-5.788, 5.788, 7.63], [-5.788, 8.682, 7.63], [-5.788, 11.576, 7.63], [-2.894, 2.894, 7.63], [-2.894, 5.788, 7.63], [-2.894, 8.682, 7.63], [-2.894, 11.576, 7.63], [0.0, 0.0, 7.63], [0.0, 2.894, 7.63], [0.0, 5.788, 7.63], [0.0, 8.682, 7.63], [-4.341, 7.235, 7.63], [-4.341, 10.129, 7.63], [-4.341, 13.023, 7.63], [-1.447, 4.341, 7.63], [-1.447, 7.235, 7.63], [-1.447, 10.129, 7.63], [-4.341, 4.341, 7.63], [-7.235, 7.235, 7.63], [1.447, 4.341, 7.63], [1.447, 7.235, 7.63], [-1.447, 1.447, 7.63], [-4.153, 7.219, 9.598], [-4.375, 10.294, 9.613], [-4.444, 13.033, 9.664], [-1.308, 4.346, 9.869], [-1.589, 7.249, 9.623], [-1.424, 10.19, 9.891], [-4.315, 4.177, 9.674], [-7.192, 7.271, 9.975], [1.36, 4.291, 9.832], [1.48, 7.339, 9.81], [-1.484, 1.396, 10.006], [-5.78, 8.669, 9.705], [-5.873, 11.58, 9.739], [0.019, 0.075, 9.71], [-2.855, 5.713, 9.735], [-2.896, 8.759, 9.728], [-2.918, 11.6, 9.72], [-5.782, 5.795, 9.705], [-0.013, 2.815, 9.719], [0.003, 5.847, 9.707], [-0.044, 8.699, 9.724], [-2.815, 2.883, 9.732], [-5.578, 5.736, 11.806], [-5.632, 8.631, 11.783], [-5.792, 11.591, 11.926], [-3.024, 2.716, 11.77], [-2.821, 5.805, 11.966], [-3.016, 8.701, 11.91], [-3.087, 11.664, 11.955], [-8.795, 5.744, 11.715], [-0.018, 3.015, 11.744], [0.086, 5.687, 11.726], [0.009, 8.626, 11.785], [-4.263, 7.183, 11.57], [-4.387, 10.178, 11.574], [-4.402, 13.078, 11.618], [-1.437, 4.369, 11.89], [-1.472, 7.279, 11.768], [-1.603, 10.154, 11.881], [-4.318, 4.26, 11.62], [-7.134, 7.185, 11.883], [-7.153, 10.052, 11.83], [1.407, 7.185, 11.859], [-1.444, 1.467, 12.127], [-3.839, 6.169, 14.226], [-4.382, 8.814, 14.278], [-6.985, 9.888, 13.898], [-9.754, 10.732, 13.989], [-2.153, 10.368, 13.944], [-4.88, 11.485, 14.283], [-7.589, 12.595, 14.001], [-1.62, 7.617, 13.909], [-2.893, 13.142, 14.236], [-5.516, 14.14, 14.445], [-8.203, 15.295, 14.196], [-3.601, 15.822, 13.855], [-6.206, 16.823, 14.311], [-0.272, 12.208, 14.4], [-2.084, 6.241, 16.262], [-2.686, 8.894, 16.282], [-5.477, 9.998, 16.374], [-8.114, 11.015, 16.161], [-0.697, 10.579, 16.376], [-3.295, 11.564, 16.397], [-6.094, 12.634, 16.421], [-8.745, 13.685, 16.238], [-1.325, 13.326, 16.444], [-3.934, 14.319, 16.424], [-6.697, 15.35, 16.451], [-4.858, 7.329, 16.381], [-7.451, 8.324, 16.283], [-7.256, 18.05, 16.394], [-3.705, 6.086, 18.608], [-4.325, 8.773, 18.608], [-7.012, 9.807, 18.608], [-9.699, 10.841, 18.608], [-2.258, 10.427, 18.608], [-4.945, 11.461, 18.608], [-7.632, 12.494, 18.608], [-1.638, 7.74, 18.608], [-2.878, 13.114, 18.608], [-5.565, 14.148, 18.608], [-8.252, 15.182, 18.608], [-3.498, 15.802, 18.608], [-6.185, 16.835, 18.608], [-0.191, 12.081, 18.608], [-2.12, 6.293, 20.833], [-2.74, 8.98, 20.833], [-5.427, 10.014, 20.833], [-8.115, 11.047, 20.833], [-0.673, 10.634, 20.833], [-3.36, 11.667, 20.833], [-6.048, 12.701, 20.833], [-8.735, 13.735, 20.833], [-1.293, 13.321, 20.833], [-3.98, 14.355, 20.833], [-6.668, 15.388, 20.833], [-4.807, 7.326, 20.833], [-7.494, 8.36, 20.833], [-7.288, 18.076, 20.833]]}, "structure_relaxed_by_DFT": {"cell_angstrom": [[2.894, 8.682, 0.0], [-8.682, 5.788, 0.0], [0.0, 0.0, 26.333]], "elements": ["V", "V", "V", "V", "V", "V", "V", "V", "V", "V", "V", "N", "N", "N", "N", "N", "N", "N", "N", "N", "N", "N", "V", "V", "V", "V", "V", "V", "V", "V", "V", "V", "V", "N", "N", "N", "N", "N", "N", "N", "N", "N", "N", "N", "V", "V", "V", "V", "V", "V", "V", "V", "V", "V", "V", "N", "N", "N", "N", "N", "N", "N", "N", "N", "N", "N", "V", "V", "V", "V", "V", "V", "V", "V", "V", "V", "V", "N", "N", "N", "N", "N", "N", "N", "N", "N", "N", "N", "Re", "Re", "Re", "Re", "Re", "Re", "Re", "Re", "Re", "Re", "Re", "Re", "Re", "Re", "Re", "Re", "Re", "Re", "Re", "Re", "Re", "Re", "Re", "Re", "Re", "Re", "Re", "Re", "Re", "Re", "Re", "Re", "Re", "Re", "Re", "Re", "Re", "Re", "Re", "Re", "Re", "Re", "Re", "Re", "Re", "Re", "Re", "Re", "Re", "Re", "Re", "Re", "Re", "Re", "Re", "Re"], "positions_angstrom": [[-4.327, 7.233, 5.735], [-4.327, 10.127, 5.735], [-4.327, 13.021, 5.735], [-1.433, 4.339, 5.735], [-1.433, 7.233, 5.735], [-1.433, 10.127, 5.735], [-4.327, 4.339, 5.735], [-7.221, 7.233, 5.735], [-7.221, 10.127, 5.735], [1.461, 7.233, 5.735], [-1.433, 1.445, 5.735], [-5.777, 8.681, 5.5], [-5.777, 11.575, 5.5], [-8.671, 5.787, 5.5], [-2.883, 5.787, 5.5], [-2.883, 8.681, 5.5], [-2.883, 11.575, 5.5], [-5.777, 5.787, 5.5], [0.011, 2.893, 5.5], [0.011, 5.787, 5.5], [0.011, 8.681, 5.5], [-2.883, 2.893, 5.5], [-5.788, 5.788, 7.63], [-5.788, 8.682, 7.63], [-5.788, 11.576, 7.63], [-2.894, 2.894, 7.63], [-2.894, 5.788, 7.63], [-2.894, 8.682, 7.63], [-2.894, 11.576, 7.63], [0.0, 0.0, 7.63], [0.0, 2.894, 7.63], [0.0, 5.788, 7.63], [0.0, 8.682, 7.63], [-4.341, 7.235, 7.63], [-4.341, 10.129, 7.63], [-4.341, 13.023, 7.63], [-1.447, 4.341, 7.63], [-1.447, 7.235, 7.63], [-1.447, 10.129, 7.63], [-4.341, 4.341, 7.63], [-7.235, 7.235, 7.63], [1.447, 4.341, 7.63], [1.447, 7.235, 7.63], [-1.447, 1.447, 7.63], [-4.259, 7.258, 9.616], [-4.348, 10.009, 9.635], [-4.414, 13.094, 9.707], [-1.281, 4.39, 9.75], [-1.576, 7.259, 9.806], [-1.41, 10.275, 9.795], [-4.299, 4.169, 9.668], [-7.206, 7.13, 9.979], [1.352, 4.39, 9.727], [1.501, 7.273, 9.757], [-1.47, 1.476, 9.943], [-5.841, 8.632, 9.71], [-5.792, 11.553, 9.704], [-0.03, 0.055, 9.716], [-2.871, 5.74, 9.691], [-2.841, 8.74, 9.699], [-2.948, 11.576, 9.715], [-5.747, 5.772, 9.71], [0.039, 2.828, 9.728], [-0.005, 5.92, 9.659], [-0.012, 8.711, 9.708], [-2.767, 2.926, 9.686], [-5.592, 5.681, 11.786], [-5.612, 8.644, 11.765], [-5.786, 11.58, 11.914], [-3.043, 2.7, 11.71], [-2.836, 5.769, 11.812], [-3.045, 8.716, 11.766], [-3.037, 11.652, 11.924], [-8.93, 5.806, 11.753], [-0.044, 3.115, 11.73], [0.1, 5.68, 11.629], [0.062, 8.651, 11.685], [-4.278, 7.171, 11.552], [-4.378, 10.2, 11.562], [-4.414, 13.072, 11.619], [-1.453, 4.39, 11.855], [-1.469, 7.308, 11.803], [-1.574, 10.119, 11.841], [-4.301, 4.234, 11.604], [-7.138, 7.155, 11.867], [-7.143, 10.058, 11.793], [1.402, 7.166, 11.859], [-1.444, 1.526, 12.067], [-3.807, 6.032, 14.198], [-4.331, 8.668, 14.245], [-6.978, 9.782, 13.894], [-9.727, 10.612, 13.95], [-2.117, 10.267, 13.898], [-4.813, 11.331, 14.2], [-7.583, 12.476, 14.013], [-1.619, 7.524, 13.853], [-2.843, 13.032, 14.238], [-5.46, 13.978, 14.314], [-8.168, 15.137, 14.213], [-3.557, 15.732, 13.784], [-6.18, 16.704, 14.226], [-0.216, 12.073, 14.357], [-2.071, 6.079, 16.188], [-2.678, 8.752, 16.223], [-5.43, 9.804, 16.286], [-8.082, 10.846, 16.143], [-0.646, 10.408, 16.295], [-3.284, 11.419, 16.306], [-6.03, 12.459, 16.295], [-8.718, 13.506, 16.19], [-1.267, 13.116, 16.397], [-3.934, 14.185, 16.333], [-6.641, 15.157, 16.361], [-4.812, 7.13, 16.311], [-7.447, 8.16, 16.204], [-7.207, 17.873, 16.319], [-3.674, 5.955, 18.533], [-4.294, 8.642, 18.533], [-6.982, 9.676, 18.533], [-9.669, 10.71, 18.533], [-2.227, 10.296, 18.533], [-4.914, 11.33, 18.533], [-7.602, 12.363, 18.533], [-1.607, 7.609, 18.533], [-2.847, 12.983, 18.533], [-5.535, 14.017, 18.533], [-8.222, 15.051, 18.533], [-3.468, 15.671, 18.533], [-6.155, 16.704, 18.533], [-0.16, 11.95, 18.533], [-2.09, 6.162, 20.758], [-2.71, 8.849, 20.758], [-5.397, 9.883, 20.758], [-8.084, 10.916, 20.758], [-0.642, 10.503, 20.758], [-3.33, 11.536, 20.758], [-6.017, 12.57, 20.758], [-8.704, 13.604, 20.758], [-1.263, 13.19, 20.758], [-3.95, 14.224, 20.758], [-6.637, 15.257, 20.758], [-4.777, 7.195, 20.758], [-7.464, 8.229, 20.758], [-7.257, 17.945, 20.758]]}, "notes_on_the_results": {"warnings": ["The ceramic itself would cleave for less than the work of adhesion, at 2.65 J/m²."]}, "run_times": ["search of a film's placings with PET-MAD (144 atoms): 160 s on 16 vCPUs (AMD EPYC).", "r²SCAN+rVV10 relaxation of a slab, 5 runs (56 to 144 atoms): 41 to 1,027 s each on 16 vCPUs (AMD EPYC)."]}